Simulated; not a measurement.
{"formula": "AgAsSeO6", "space_group": "P312", "property": "phonon spectrum", "method": {"name": "harmonic phonons by finite displacements in r²SCAN", "program": "The DFT code for the forces and phonopy 4.13 for the interpolation, with our own scripts for the force constants and sums", "known_error": "In our tests of r²SCAN on insulators without moments, the highest optical frequency at Γ, without any longitudinal shift, was typically 1.3% from the measured one (91 crystals) and the entropy at 298 K 1.2% (62), with nine in ten within about 6 and 4%, but one soft polar mode was 30% too low."}, "notes": ["The force constants are from frozen waves at 4 distinct wavevectors, on a superlattice that is at least 9 Å across.", "The LO–TO splitting is from Born charges and ε∞ found by perturbation theory with r²SCAN.", "The optical frequencies at Γ are without the shift of the longitudinal modes.", "On a superlattice under 10 Å across the displacements may be off by 5% or more, since it has few of the long waves on which they rest.", "The sums over the modes are given whether or not the crystal survives to each temperature, and leave out anharmonicity and thermal expansion.", "An instability between the calculated wavevectors could be missed, as could a weak one to a uniform strain.", "The Debye temperature is that of a Debye spectrum with the same mean frequency, and can lie far from the usual one, which rests on the sound waves.", "The dispersion's lines are in the reciprocal axes of the conventional cell, and run from Γ up to the wave that doubles the primitive cell. A point with * is interpolated, which is least sure for the lowest branches, and can make a real mode imaginary. At ζ = 0 the longitudinal modes have their shift for that direction. On a superlattice under 10 Å across, a low mode with * can be off by half or more, as one was in our test of HfVGe.", "The remaining notes are on the crystal's structure and ground state.", "r²SCAN puts Cu's and Ag's filled d levels too high, so such a compound's gap is typically 0.8 to 1.5 eV too narrow, and can close."], "values": {"has_imaginary_modes": false, "highest_frequency_cm-1": 751, "optical_frequencies_at_gamma_cm-1": [77, 77, 120, 193, 262, 262, 308, 353, 353, 364, 413, 413, 505, 505, 518, 518, 597, 597, 609, 664, 692, 704, 722, 722], "highest_longitudinal_frequency_at_gamma_cm-1": 747, "frequencies_at_zone_boundary_cm-1": {"A": [38, 38, 63, 63, 90, 122, 194, 259, 259, 306, 354, 354, 364, 413, 413, 503, 503, 518, 518, 588, 588, 611, 661, 703, 726, 726, 751], "L": [53, 65, 88, 102, 140, 147, 259, 264, 277, 305, 305, 324, 338, 434, 444, 493, 496, 554, 590, 616, 634, 637, 660, 670, 705, 716, 729], "M": [59, 68, 85, 102, 125, 145, 261, 267, 278, 301, 304, 326, 340, 430, 441, 492, 497, 554, 595, 623, 627, 634, 647, 688, 710, 718, 729]}, "dispersion_cm-1": {"(ζ, 0, 0)": {"ζ = 0": [0, 0, 0, 77, 84, 120, 193, 262, 263, 308, 353, 364, 405, 413, 417, 505, 506, 518, 597, 597, 609, 664, 668, 692, 704, 722, 724], "ζ = 1/4*": [41, 56, 70, 79, 111, 159, 187, 260, 269, 301, 344, 349, 373, 422, 430, 500, 500, 531, 599, 610, 613, 656, 667, 680, 706, 721, 727], "ζ = 1/2": [59, 68, 85, 102, 125, 145, 261, 267, 278, 301, 304, 326, 340, 430, 441, 492, 497, 554, 595, 623, 627, 634, 647, 688, 710, 718, 729]}, "(ζ, ζ, 0)": {"ζ = 0": [0, 0, 0, 77, 84, 120, 193, 262, 263, 308, 353, 364, 405, 413, 417, 505, 506, 518, 597, 597, 609, 664, 668, 692, 704, 722, 724], "ζ = 1/3*": [62, 63, 104, 131, 136, 178, 241, 243, 249, 302, 303, 361, 367, 380, 456, 480, 518, 561, 572, 619, 624, 649, 661, 676, 709, 713, 731], "ζ = 1/2": [59, 68, 85, 102, 125, 145, 261, 267, 278, 301, 304, 326, 340, 430, 441, 492, 497, 554, 595, 623, 627, 634, 647, 688, 710, 718, 729]}, "(0, 0, ζ)": {"ζ = 0": [0, 0, 0, 77, 77, 139, 193, 262, 262, 308, 353, 353, 364, 413, 413, 505, 505, 518, 518, 597, 597, 609, 664, 704, 722, 722, 747], "ζ = 1/4*": [23, 24, 58, 71, 72, 134, 194, 260, 261, 307, 353, 354, 364, 413, 414, 503, 504, 517, 519, 592, 593, 610, 663, 703, 723, 725, 749], "ζ = 1/2": [38, 38, 63, 63, 90, 122, 194, 259, 259, 306, 354, 354, 364, 413, 413, 503, 503, 518, 518, 588, 588, 611, 661, 703, 726, 726, 751]}}, "density_of_states": {"bin_width_cm-1": 40, "percent_of_modes": [1, 9, 7, 3, 4, 1, 8, 6, 7, 3, 4, 2, 8, 4, 5, 9, 7, 8, 5]}, "mean_frequency_cm-1": 407, "mean_frequency_by_element_cm-1": {"Ag": 79, "As": 307, "Se": 322, "O": 493}, "debye_temperature_of_the_mean_frequency_K": 781, "widest_gap_cm-1": 20, "branch_groups": [{"branches": 9, "range_cm-1": [0, 281], "kinetic_energy_percent": {"O": 34, "Ag": 33, "As": 16, "Se": 16}}, {"branches": 6, "range_cm-1": [297, 459], "kinetic_energy_percent": {"O": 68, "As": 17, "Se": 15}}, {"branches": 12, "range_cm-1": [479, 751], "kinetic_energy_percent": {"O": 90}}], "zero_point_energy_meV_per_atom": 75.7, "vibrational_free_energy_meV_per_atom": {"50 K": 75, "100 K": 73, "200 K": 64, "298 K": 49, "600 K": -33, "1000 K": -195}, "vibrational_entropy_J_per_K_mol_atoms": {"50 K": 2.0, "100 K": 5.3, "200 K": 12.1, "298 K": 18.3, "600 K": 32.7, "1000 K": 44.7}, "isochoric_heat_capacity_J_per_K_mol_atoms": {"50 K": 3.3, "100 K": 6.8, "200 K": 13.3, "298 K": 17.7, "600 K": 22.6, "1000 K": 24.1}, "isochoric_specific_heat_at_298_K_J_per_g_K": 0.445, "mean_on_site_force_constant_N_per_m": {"Ag": 47, "As": 563, "Se": 656, "O": 261}, "rms_displacement_along_one_axis_at_298_K_Å": {"Ag": 0.123, "As": 0.076, "Se": 0.074, "O": 0.088}, "rms_displacement_along_one_axis_at_0_K_Å": {"Ag": 0.047, "As": 0.035, "Se": 0.034, "O": 0.054}, "rms_displacement_by_axis_at_298_K_Å": {"Ag": {"c": 0.096, "perpendicular to c": 0.134}, "As": {"c": 0.095, "perpendicular to c": 0.064}, "Se": {"c": 0.091, "perpendicular to c": 0.063}, "O": {"c": 0.101, "perpendicular to c": 0.081}}}, "structure": {"cell": {"a": 4.823, "c": 5.36}, "sites": [["Ag", "1a", 0, 0, 0], ["As", "1d", "1/3", "2/3", 0.5], ["Se", "1f", "2/3", "1/3", 0.5], ["O", "6l", 0.38, 0.0044, 0.3081]], "relaxed_in": "r²SCAN", "starting_structure": "a calculated one from the Alexandria database"}, "ground_state": {"method": "r²SCAN", "program": "dft", "energy_above_hull_meV_per_atom": 42, "magnetic_order": "none"}, "notes_on_the_results": {"notes": ["The zone's boundary is listed only where a wave doubles the cell. The softest mode there has 39% of its kinetic energy on O, 31% on Se and 30% on As, and moves the atoms mostly perpendicular to c."]}, "run_times": {"this_property": ["r²SCAN single point (9 atoms, 648 k-points): 19 s on 4 vCPUs (AMD EPYC).", "r²SCAN single point, 46 runs: from 10 s (9 atoms, 648 k-points) to 36 s (18 atoms, 324 k-points) on 16 vCPUs, summing to 19 min.", "r²SCAN DFPT permittivity and Born charges with their ground state (9 atoms, 294 k-points, further k-points of its own for the field's response): 24 s on 16 vCPUs (AMD EPYC).", "phonopy, phonon spectrum and thermal properties from given force constants (9 atoms): 2 s on 4 vCPUs (AMD EPYC).", "phonopy, phonon density of states from given force constants (9 atoms): 2 s on 4 vCPUs (AMD EPYC).", "phonopy, phonon dispersion from given force constants (9 atoms): 2 s on 4 vCPUs (AMD EPYC).", "Together these used 5.2 vCPU-hours."]}}